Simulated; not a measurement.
{"formula": "NiIn2GeO6", "space_group": "R3", "property": "piezoelectric response", "method": {"name": "r²SCAN+U (U = 2.4 eV on Ni), from the Berry phases and stresses of strained cells, the Born charges and the vibrations at Γ, at 0 K, with those charges from Berry phases, and with the electronic permittivity in HSE06, in its magnetic order", "program": "dft", "known_error": "In our tests of r²SCAN on three crystals like wurtzite, d₃₃ was 2 to 20% from the measured one, and a soft crystal's coefficients, or those whose electrons' and atoms' parts largely cancel, can be much further off; none of those tests was on a magnet."}, "notes": ["The coefficients are the independent ones of one domain, in Voigt's notation, with x along a and y in the plane of a and b. e is for a held strain, and d for a free crystal. Both change sign in the inverted crystal.", "The remaining notes are on the crystal's structure and ground state.", "In our tests on oxides of divalent Mn or Ni, the gap in r²SCAN with a U was mostly too narrow, by up to 1.8 eV.", "r²SCAN+U can choose the wrong magnetic order, or give one to a crystal that really has none."], "caution": "Some of these results are doubtful; see the notes after them.", "values": {"largest_longitudinal_e_C_per_m2": 1.76, "largest_longitudinal_d_pC_per_N": 8.1, "largest_shear_d_pC_per_N": 6.8, "size_of_hydrostatic_d_pC_per_N": 6.9, "largest_longitudinal_g_mV_m_per_N": 57.7, "largest_thickness_coupling_k2_percent": 9.5, "largest_shear_thickness_coupling_k2_percent": 3.0, "largest_clamped_film_e31f_C_per_m2": 0.43, "largest_harvesting_figure_GPa": 1.8, "e_C_per_m2": {"e11": -0.11, "e14": 0.11, "e15": -0.2, "e22": 0.07, "e31": -0.56, "e33": -1.76}, "d_pC_per_N": {"d11": -0.6, "d14": 1.6, "d15": -2.5, "d22": 0.2, "d31": 0.6, "d33": -8.1}, "elastic_constants_GPa": {"C11": 335, "C12": 161, "C13": 108, "C33": 234, "C44": 77.5, "C14": 9.4, "C15": 7.4}}, "structure": {"cell": {"a": 5.249, "c": 13.786}, "sites": [["Ni", "3a", 0, 0, 0], ["In", "3a", 0, 0, 0.2161], ["In", "3a", 0, 0, 0.7192], ["Ge", "3a", 0, 0, 0.506], ["O", "9b", 0.0277, 0.7292, 0.5972], ["O", "9b", 0.0493, 0.3364, 0.1039]], "relaxed_in": "r²SCAN+U (U = 2.4 eV on Ni)", "starting_structure": "a calculated one from the Alexandria database"}, "ground_state": {"method": "r²SCAN+U", "program": "dft", "energy_above_hull_meV_per_atom": 51, "magnetic_order": "antiferromagnetic"}, "notes_on_the_results": {"notes": ["Those differ slightly, which adds to the error of any difference between the runs, and can by itself fail a check.", "Perturbation theory here doesn't take r²SCAN with spin, so the electronic permittivity, on which k² and g rest in part, is HSE06's. The field's k-mesh was a little too coarse. So HSE06's response is corrected by half of the change that PBEsol+U shows from that mesh to a converged one, since HSE06's electronic permittivity changed by about that share in our tests. Uncorrected, the mean electronic permittivity is 4.14. In our tests HSE06's electronic permittivity was 5% below the measured one in MnO, and 7 to 25% below PBEsol+U's in four oxides.", "The longitudinal e is largest in size along c, at −1.76 C/m². Of that, +0.05 comes from the electrons with the atoms held, and −1.81 from the atoms' shifts, to which the vibration at 252 cm⁻¹ (37% Ni, 37% O and 20% In, by kinetic energy) gives −1.03.", "A plate's most nearly longitudinal thickness vibration has a coupling k² of up to 9.5%, with the plate's normal along c. Along it, the static permittivity with the cell held is 14.3, and the stiffness against stretching is 234 GPa. A shear thickness vibration's k² is up to 3.0%, with the normal along (x, y, z) = (0.21, 0.67, 0.71). Its motion is along (x, y, z) = (−0.09, −0.65, 0.76), with an e of 0.55 C/m² in size and a stiffness at zero field of 86.3 GPa. The static permittivity along that normal is 12.6.", "In a film that its substrate holds in the plane, the transverse coefficient e₃₁,f, which is the charge on its faces for a stretch in the plane, is up to 0.43 C/m² in size, with the film's normal along (x, y, z) = (0.14, 0.83, 0.53). With that normal, e₃₁,f is −0.43 C/m² for a stretch along (x, y, z) = (0.22, −0.55, 0.80), against −0.07 for one across that. Of the −0.43, 0.00 comes from the electrons with the atoms held, and −0.43 from the atoms' shifts, to which the vibration at 252 cm⁻¹ (37% Ni, 37% O and 20% In, by kinetic energy) gives −0.32. The harvesting figure e₃₁,f²/ε is up to 1.8 GPa, with the normal along (x, y, z) = (0.14, 0.85, 0.50), where the film's relative permittivity is 12.1.", "In size, the largest longitudinal d is 8.1 pC/N, along c. The largest voltage coefficient g of a plate with electrodes on its faces, which is d over the free crystal's permittivity, both along its normal, is 57.7 mV m/N, along c. The largest shear coefficient of any cut is 6.8 pC/N in size, with the field along (x, y, z) = (−0.65, 0.00, 0.76), and the shear in a plane that contains the field. The hydrostatic coefficient, which is the polarisation that an equal pressure on all sides gives, is 6.9 pC/N in size. For a field along the polar axis, in whichever sense gives the larger result, the least of the three principal strain coefficients is −0.6 pC/N. That is no further from zero than its error of 0.8 pC/N, so its sign isn't settled.", "For comparison, the crystal was relaxed again and calculated wholly in PBEsol, with a U of 6.2 eV on Ni. Its volume there is 0.2% larger. Its gap on the k-mesh is then 1.75 eV. That gives a largest longitudinal e of 1.71 C/m² and d of 8.4 pC/N. That relaxation, and any run in PBEsol with phonons or Berry phases, count in this record's times, but not in its values."]}, "run_times": {"this_property": ["r²SCAN+U finite-difference Γ-point phonons with their ground state (20 atoms, 75 k-points, spin-polarised): 11 min on 16 vCPUs (Intel Xeon).", "r²SCAN+U single point with Berry-phase polarisation, 26 runs (20 atoms, spin-polarised): from 18 s to 2.7 min (both of those: 6×6×6 k-mesh) on 16 vCPUs, summing to 29 min.", "HSE06 single point (20 atoms, 25 k-points, spin-polarised): 30 s on 16 vCPUs (Intel Xeon).", "HSE06 DFPT permittivity and Born charges with their ground state (20 atoms, 25 k-points, spin-polarised): 13 min on 32 vCPUs (Intel Xeon).", "PBEsol+U single point (20 atoms, 49 k-points, spin-polarised): 16 s on 4 vCPUs (Intel Xeon).", "PBEsol+U single point, 2 runs (20 atoms, 196 k-points, spin-polarised): 18 to 19 s each on 16 vCPUs (Intel Xeon).", "PBEsol+U single point with band energies, 4 runs (20 atoms, 196 k-points, spin-polarised): from 10 s to 29 s (both of those: bands at 46 k-points) on 16 vCPUs, summing to 76 s.", "PBEsol+U DFPT permittivity and Born charges with their ground state (20 atoms, 25 k-points, spin-polarised): 2.6 min on 16 vCPUs (Intel Xeon).", "PBEsol+U DFPT permittivity and Born charges with their ground state (20 atoms, 75 k-points, further k-points of its own for the field's response, spin-polarised): 20 s on 16 vCPUs (AMD EPYC).", "PBEsol+U relaxation (20 atoms, 49 k-points, spin-polarised, 5 steps): 5 s on 16 vCPUs (AMD EPYC).", "PBEsol+U DFPT Γ-point phonons, permittivity and Born charges with their ground state (20 atoms, 75 k-points, further k-points of its own for the field's response, spin-polarised): 3.1 min on 16 vCPUs (Intel Xeon).", "PBEsol+U single point with Berry-phase polarisation, 5 runs (20 atoms, 7×7×7 k-mesh, spin-polarised): 24 to 84 s each on 16 vCPUs (Intel Xeon), summing to 4.4 min.", "Together these used 21 vCPU-hours."]}}